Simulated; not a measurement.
{"formula": "NiCrSbO6", "space_group": "P4_2nm", "property": "altermagnetism and spin splitting", "method": {"name": "r²SCAN+U (U = 2.4 eV on Ni and 1 eV on Cr)", "program": "dft", "known_error": "Its classing of a given order agreed with a second analysis for all 137 antiferromagnets in our tests, so it is as sure as the calculated order and structure."}, "notes": ["The values leave out spin–orbit coupling.", "The remaining notes are on the crystal's structure and ground state.", "In our tests on oxides, the gap in r²SCAN with a U missed measured ones by 0.5 eV on average, and was about as often too wide as too narrow.", "r²SCAN+U can choose the wrong magnetic order, or give one to a crystal that really has none."], "caution": "The crystal's structure or ground state is in some doubt; see the notes after the results.", "values": {"is_altermagnet": false, "largest_spin_moment_within_a_sphere_μB": 1.59, "best_other_order_less_best_altermagnet_meV_per_magnetic_atom": -19}, "structure": {"cell": {"a": 4.518, "c": 9.051}, "sites": [["Ni", "2a", 0, 0, 0], ["Cr", "2a", 0, 0, 0.3359], ["Sb", "2a", 0, 0, 0.6671], ["O", "4c", 0.1902, 0.1902, 0.4921], ["O", "4c", 0.1942, 0.1942, 0.1741], ["O", "4c", 0.2109, 0.2109, 0.8299]], "relaxed_in": "r²SCAN+U (U = 2.4 eV on Ni and 1 eV on Cr)", "starting_structure": "a calculated one from the Alexandria database"}, "ground_state": {"method": "r²SCAN+U", "program": "dft", "energy_above_hull_meV_per_atom": 122, "magnetic_order": "antiferromagnetic"}, "notes_on_the_results": {"notes": ["In the calculated order, spins are opposed in all of the Cr–Ni pairs at 3.04 Å and in half at 3.52 Å. The real crystal's pattern can be another.", "It isn't an altermagnet, since a translation takes one spin's atoms to the other's, which makes the two spins' bands the same at every k-point. Of the orders that were searched, the best altermagnet lies 19 meV per Ni or Cr atom higher.", "The remaining notes are on the crystal's structure and ground state.", "The ground state's band edges weren't searched for again with spin–orbit coupling, so its gap with that may be too wide."]}}